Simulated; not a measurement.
{"material": "amorphous Hf₄₃Y₃₇La₁₅Al₅ oxide", "nominal_atomic_percent": {"Al": 1.84, "Hf": 15.84, "La": 5.52, "O": 63.17, "Y": 13.63}, "how_its_cells_were_made": "The learned potential PET-MAD-S 1.6 cooled 6 melts of about 101 atoms (starting temperature 4300 to 4500 K) at 95 to 290 K/ps, with its pressure corrected to DFT's, to 45% of their starting temperature, and then to 300 K in a few ps. VASP, in r²SCAN+rVV10 without spin, then relaxed each glass's atoms and volume at 0 K. Springs kept the hot anions from pairing. So fast a quench leaves more disorder than a real glass has, and the composition may really crystallise or unmix.", "cell": "Number 5 of 6. One cell's values scatter about the glass's.", "atoms_in_the_cell": {"Al": 2, "Hf": 16, "La": 6, "O": 65, "Y": 14}, "structure": {"method": "A learned potential's quench, last relaxed in r²SCAN+rVV10 by our DFT code.", "cubic_cell_side_angstrom": 11.191, "positions_angstrom": {"Al": [[8.65, 2.46, 7.78], [3.51, 0.67, 6.82]], "Hf": [[2.91, 8.86, 2.34], [10.55, 8.55, 7.0], [0.59, 0.36, 3.44], [3.35, 5.24, 0.84], [1.16, 2.9, 1.6], [2.17, 9.38, 5.22], [6.65, 8.84, 1.63], [4.63, 8.51, 10.38], [10.41, 5.17, 6.89], [7.41, 8.3, 7.05], [5.51, 0.75, 0.64], [7.76, 2.92, 10.45], [2.77, 4.38, 6.82], [7.06, 5.7, 1.27], [9.91, 10.93, 9.08], [6.67, 2.63, 2.97]], "La": [[5.05, 6.31, 4.04], [6.46, 11.13, 8.55], [1.26, 5.99, 4.0], [5.42, 5.35, 9.14], [1.72, 10.9, 10.53], [1.46, 7.08, 9.6]], "O": [[5.9, 3.91, 4.33], [11.07, 7.54, 0.19], [8.59, 9.11, 1.23], [0.02, 5.53, 8.71], [7.44, 1.79, 0.97], [1.2, 8.48, 3.69], [7.23, 7.15, 2.8], [3.99, 4.12, 10.47], [5.13, 5.35, 1.82], [3.09, 6.12, 7.8], [10.25, 10.66, 7.0], [3.78, 0.66, 10.91], [8.95, 8.76, 5.62], [10.76, 6.84, 5.76], [0.06, 1.13, 9.0], [7.89, 1.54, 6.54], [6.54, 10.79, 2.32], [10.9, 8.96, 9.0], [10.61, 1.54, 4.94], [0.02, 4.26, 2.69], [4.97, 8.61, 2.82], [10.12, 10.62, 11.03], [4.64, 3.91, 7.55], [2.71, 6.83, 2.16], [1.4, 8.49, 6.86], [3.86, 10.23, 6.24], [8.61, 6.32, 0.14], [10.71, 1.64, 2.15], [1.99, 1.67, 2.95], [10.25, 6.76, 2.88], [5.74, 8.08, 8.46], [7.96, 4.24, 2.42], [9.05, 7.22, 7.8], [10.22, 3.15, 7.59], [9.06, 4.72, 5.37], [4.97, 2.1, 2.04], [3.13, 8.94, 9.11], [0.83, 4.48, 5.96], [2.89, 2.12, 5.92], [2.7, 4.02, 2.3], [8.22, 9.6, 8.73], [6.68, 4.48, 10.88], [1.23, 4.83, 0.16], [1.19, 10.23, 1.81], [7.44, 3.59, 8.38], [8.19, 1.54, 3.63], [3.72, 6.72, 10.58], [9.98, 10.45, 3.36], [3.33, 9.28, 0.49], [3.22, 10.36, 3.67], [1.55, 2.11, 11.01], [3.31, 4.8, 4.9], [3.5, 7.76, 5.08], [5.98, 10.05, 10.99], [8.51, 1.28, 9.16], [6.73, 10.04, 6.19], [5.96, 1.73, 10.1], [5.48, 1.41, 4.57], [6.68, 6.97, 5.78], [6.18, 7.46, 0.21], [1.93, 3.23, 8.23], [9.62, 3.55, 10.91], [2.47, 0.58, 8.2], [4.99, 1.29, 7.52], [1.22, 11.09, 5.34]], "Y": [[0.27, 3.37, 9.64], [0.72, 1.53, 6.88], [3.68, 2.26, 9.37], [8.93, 0.27, 1.64], [8.75, 6.74, 4.49], [9.72, 3.18, 3.87], [10.71, 8.73, 2.06], [6.07, 2.8, 6.29], [10.41, 5.5, 0.97], [9.16, 8.15, 10.32], [5.3, 10.45, 4.38], [3.84, 8.09, 7.24], [3.66, 2.75, 3.88], [8.89, 11.14, 5.28]]}}, "density": {"method": "The volume that VASP's r²SCAN+rVV10 gave after the learned potential's quench.", "known_error": "It was 4% from the measured density (root mean square) in 45 oxide glasses and dense films.", "g_per_cm3": 7.14}, "thermal_conductivity": {"method": "Calculated by the harmonic theory of Allen and Feldman, in r²SCAN+rVV10 without spin, by our plane-wave PAW DFT code. That relaxed the cell's atoms again at its volume, to 0.003 eV/Å, and found its force constants by perturbation theory, at 500 eV and Γ. They were interpolated to 4×4×4 wavevectors, with the long-ranged forces of the Born charges. A mode's diffusivity sums its couplings to the others by the heat flux, and we gave that sum's delta function a Gaussian's standard deviation of 0.99 meV, which is four spacings of the lower half of the modes. The modes have Bose–Einstein statistics, and the structure is frozen at every temperature. Anharmonicity, the long free paths of sound waves, any electrons' heat and a film's interfaces are left out.", "known_error": "It usually reads low, and it failed its check on films. For about 55 bulk oxide glasses at room temperature, it gave a median 0.8 of the measured value, and 0.65 to 1.1 for eight in ten. About a quarter of those were measured as diffusivities, which we multiplied by our own heat capacities. For 19 oxide and nitride films the median was 0.8 too, but that range was 0.5 to 1.6, and it predicted the changes between one laboratory's films no better than assuming none. In–Zn and In–Ga–Zn oxides read 0.45 to 0.75, and no oxide of Hf or Zr could be checked. Other temperatures are nearly unchecked, and the cold values can be much lower still, as Si₃N₄'s was at 100 K.", "at_300_k_w_per_m_k": 0.805, "along_x_y_and_z_at_300_k_w_per_m_k": [0.8, 0.799, 0.815], "by_temperature_w_per_m_k": {"100 K": 0.415, "150 K": 0.57, "200 K": 0.678, "250 K": 0.753, "300 K": 0.805, "400 K": 0.866, "500 K": 0.9, "600 K": 0.919}}, "dielectric_response": {"method": "Perturbation theory in r²SCAN+rVV10 by our DFT code, on a shifted 2×2×2 mesh, with the ions' part from the harmonic modes at Γ. One soft mode can dominate that part in a cell.", "known_error": "These weren't themselves checked against measurements. In 356 oxide cells both constants were a median 2% above those of a method in VASP, whose static constant erred by about 25% against measured oxides. That one was 1.6 to 1.8 times too high for five of nine films with much La or Zr, and only 0.4 to 0.6 of the four highest measured constants, those of Nb₂O₅, SrTa₂O₆, LaLuO₃ and a bismuth borate.", "electronic_dielectric_constant": 4.12, "static_dielectric_constant": 21.7, "mean_born_charges_e": {"Al": 2.69, "Hf": 4.79, "La": 4.2, "O": -2.47, "Y": 3.84}}, "notes_on_the_results": {"remarks": ["1 of the 6 melts showed Bragg peaks at first, and ended amorphous only when cooled again, faster."]}, "run_times": ["r²SCAN+rVV10 relaxation, perturbation theory with a field and Allen–Feldman sums in our DFT code (103 atoms): 759 s on 16 vCPUs (AMD EPYC)."]}